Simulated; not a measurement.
{"formula": "Ba2Mg0.5Zn0.5TeO6", "space_group": "Fm-3m", "property": "random alloy", "of": {"alloy": "Ba2Mg1-xZnxTeO6", "x": 0.5}, "method": {"name": "r²SCAN on a special quasirandom cell of 120 atoms, at 0 K and without the entropy of mixing; the gap is HSE06's without spin–orbit coupling, self-consistent on one k-point, plus what a dense mesh adds in the end members, and with degenerate band edges averaged", "program": "The DFT code, and icet 4.0 for the arrangement", "known_error": "In our tests on 31 oxides and halides of Zn, Cd, Ga, In, Ge, Sn or Sb, HSE06's gap was nearly always narrower than the measured one, by 0.55 eV on average; in 15 alloys, mostly of tetrahedral semiconductors, its bowing was 0.2 eV off on average."}, "notes": ["In our tests two codes' mixing energies differed by up to 1.3 meV per atom, which here would be 0.05 eV in the interaction parameter.", "The cell has only 12 shared sites, so it is a rough stand-in for a random alloy.", "The distances are means over each shared site's 6 nearest atoms."], "structure": {"cell": {"a": 8.143}, "sites": [["Ba", "8c", 0.25, 0.25, 0.25], [{"Mg": 0.5, "Zn": 0.5}, "4a", 0, 0, 0], ["Te", "4b", 0.5, 0.5, 0.5], ["O", "24e", 0.2617, 0, 0]], "relaxed_in": "r²SCAN", "starting_structure": "one between the relaxed Ba2MgTeO6 and Ba2ZnTeO6, both begun in the structure of Ba2MgTeO6, which is a calculated one from the Materials Cloud three-dimensional crystals database, as copied in the data set Massive Atomic Diversity"}, "values": {"band_gap_eV": 3.2, "band_gap_with_spin_orbit_eV": 3.21, "gap_type": "direct", "valence_top_at": "Γ", "conduction_bottom_at": "Γ", "bowing_at_this_x_eV": 0.33, "end_members_gaps_in_this_structure_eV": {"Ba2MgTeO6": 3.94, "Ba2ZnTeO6": 2.62}, "mixing_energy_meV_per_atom": -0.3, "interaction_parameter_eV_per_shared_site": -0.011, "formation_energy_eV_per_atom": -2.365, "density_g_per_cm3": 6.68, "volume_Å3_per_atom": 13.5, "volume_above_vegards_law_percent": 0.0, "mean_nearest_neighbour_distances_Å": {"Mg–O": 2.13, "Zn–O": 2.13}}, "ground_state": {"method": "r²SCAN", "program": "dft", "energy_above_hull_meV_per_atom": 0}, "notes_on_the_results": {"notes": ["The structure is the supercell's average, in Ba2MgTeO6's symmetry, and the atoms lie up to 0.02 Å from its sites. A learned potential took the relaxation's first steps, and DFT finished it.", "The formation energy is relative to bcc Ba, hcp Mg, hcp Zn, trigonal Te and O₂ molecules."]}, "run_times": {"this_property": ["r²SCAN single point, 3 runs (10 atoms): from 3 s (4×4×4 k-mesh) to 15 s (4×4×4 k-mesh, spin-polarised) on 4 vCPUs, summing to 23 s.", "r²SCAN relaxation (10 atoms, 4×4×4 k-mesh, 5 steps): 7 s on 4 vCPUs (Intel Xeon Platinum 8375C).", "r²SCAN single point with band energies, 2 runs (10 atoms, 4×4×4 k-mesh): 4 s (bands at 2 k-points) and 9 s (bands at 32 k-points) on 4 vCPUs (AMD EPYC 9R45).", "r²SCAN+SOC single point with band energies (10 atoms, 4×4×4 k-mesh, bands at 7 k-points): 7 s on 4 vCPUs (AMD EPYC 9R45).", "The learned potential PET-MAD, first guess at the structure, which DFT may not use (10 atoms): 15 s on 4 vCPUs (AMD EPYC).", "r²SCAN single point, 4 runs (10 atoms): from 8 s (4×4×4 k-mesh, spin-polarised) to 12 s (96 k-points) on 4 vCPUs (AMD EPYC), summing to 41 s.", "r²SCAN relaxation (10 atoms, 4×4×4 k-mesh, 4 steps): 9 s on 4 vCPUs (AMD EPYC).", "r²SCAN relaxation (120 atoms, 2×2×2 k-mesh, 4 steps): 73 s on 16 vCPUs (AMD EPYC).", "r²SCAN single point with band energies, 4 runs (10 atoms): from 5 s (4×4×4 k-mesh, bands at 2 k-points) to 9 s (4×4×4 k-mesh, bands at 32 k-points) on 4 vCPUs (AMD EPYC), summing to 26 s.", "r²SCAN single point with band energies (120 atoms, 1 k-point, bands at 1 k-point): 23 s on 16 vCPUs (AMD EPYC).", "The learned potential PET-MAD, relaxations of the shaken end members, with the choice of their supercell (120 atoms): 91 s on 4 vCPUs (AMD EPYC).", "HSE06 single point with band energies, 4 runs (10 atoms, bands at 1 k-point): from 7 s (4×4×4 k-mesh) to 13 s (12 k-points) on 16 vCPUs (AMD EPYC), summing to 40 s.", "icet and the learned potential PET-MAD, search for a special quasirandom structure, and its relaxation to start DFT from (120 atoms): 40 s on 4 vCPUs (AMD EPYC).", "r²SCAN+SOC single point with band energies, 2 runs (10 atoms, 12 k-points, bands at 1 k-point): 9 to 11 s each on 4 vCPUs (AMD EPYC).", "HSE06 single point with unfolded bands (120 atoms, 1 k-point, bands at 1 k-point): 19 min on 16 vCPUs (AMD EPYC).", "Together these used 5.9 vCPU-hours.", "Of these, the runs added for a random alloy's supercell (methods run: r²SCAN, a learned potential, HSE06, r²SCAN+SOC) used 5.9 vCPU-hours.", "A calculation may also rest on runs that weren't added for it.", "Its runs, timed or not, include those on its pure end members."]}}